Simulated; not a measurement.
{"formula": "Sr2CaRhO6", "space_group": "P2_1/c", "property": "band gap and magnetic moments under pressure", "method": {"name": "r²SCAN, from cells of slightly less and more volume with the shape and atoms relaxed, at 0 K", "program": "dft", "known_error": "In our tests of r²SCAN on nine mostly stiff crystals without moments, the gap's dE/d ln V was on average 1.0 eV from the measured one and its dE/dP 7 meV per GPa, though a soft crystal's error per GPa can be many times that, and those tests say nothing of a magnet's slopes."}, "notes": ["The remaining notes are on the crystal's structure and ground state.", "r²SCAN can choose the wrong magnetic order, or give one to a crystal that really has none."], "caution": "Some of these results are doubtful; see the notes after them.", "structure": {"cell": {"a": 5.735, "b": 5.843, "c": 9.931, "beta": 124.85}, "sites": [["Sr", "4e", 0.26, 0.045, 0.75], ["Ca", "2a", 0, 0, 0], ["Rh", "2d", 0.5, 0, 0.5], ["O", "4e", 0.1938, 0.0223, 0.2718], ["O", "4e", 0.2701, 0.6895, 0.0391], ["O", "4e", 0.3582, 0.2306, 0.0441]], "relaxed_in": "r²SCAN", "starting_structure": "a calculated one from the Alexandria database"}, "values": {"gap_slope_with_pressure_meV_per_GPa": 4.5, "gap_slope_with_log_volume_eV": -0.55, "least_direct_gap_slope_with_log_volume_eV": null, "log_moment_slope_with_log_volume": 0.14, "hydrostatic_bulk_modulus_GPa": 122}, "ground_state": {"method": "r²SCAN", "program": "dft", "energy_above_hull_meV_per_atom": 0, "band_gap_eV": 0.51, "magnetic_order": "antiferromagnetic"}, "notes_on_the_results": {"notes": ["With 2% less and more volume (steps of 0.02 in ln V), and the shape and atoms relaxed, in the same magnetic order, the pressure changes by +2.55 and −2.32 GPa, which is a bulk modulus of 122 GPa. Each 1% of volume changes a by 0.30%, b by 0.38% and c by 0.31%, and the angles too.", "The r²SCAN gap changes by +11 meV when squeezed and by −11 meV when stretched, so dE/d ln V is −0.55 eV and dE/dP is 4.5 meV per GPa.", "The least direct gap changes by +5 meV when squeezed and by −13 meV when stretched. Those make no single slope. The squeezed side alone gives a dE/d ln V of −0.25 eV and the stretched side −0.66, and neither counts as a result.", "The integral of the spin density's size, which is 0.29 μB per atom, changes by −0.28% when squeezed and by +0.27% when stretched, so d ln m/d ln V is 0.14.", "A slope of under 1 eV in the volume is within the method's error, so even its sign is unsure.", "The remaining notes are on the crystal's structure and ground state.", "Without a U, the gap in r²SCAN of a compound with moments on an open d shell can be several times too narrow.", "The ground state leaves out spin–orbit coupling, which is strong on Rh, and can change or remove the moments, and with them the order and any gap."]}, "run_times": {"this_property": ["r²SCAN relaxation in a fixed cell, 7 runs (20 atoms, 150 k-points, spin-polarised): from 31 s (2 steps) to 70 s (4 steps) on 16 vCPUs (AMD EPYC), summing to 6.8 min.", "r²SCAN single point with band energies, 3 runs (20 atoms, 150 k-points, bands at 85 k-points, spin-polarised): 27 to 51 s each on 16 vCPUs (AMD EPYC), summing to 1.9 min.", "Together these used 2.3 vCPU-hours."]}}